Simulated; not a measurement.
{"formula": "VCrIr6", "space_group": "P-6m2", "property": "magnetic ordering temperature, exchange couplings and magnons", "method": {"name": "r²SCAN linear response, with a classical Monte Carlo", "program": "The DFT code and UppASD 6.0.2"}, "notes": ["The spins are turned slightly, with all the electrons free to relax, and the energy is mapped on E = −Σ J e·e over pairs of unit vectors, so a positive J favours parallel spins.", "The Curie–Weiss temperature is much rougher than an ordering temperature, and can have the wrong sign where couplings compete.", "A coupling's neighbours are the number of such pairs that an atom of its first site has, on average.", "The values leave out spin–orbit coupling.", "The remaining notes are on the crystal's structure and ground state.", "r²SCAN puts the magnetic metals Cr, Fe and Co too low in energy beside many of their compounds, so one that has been made can seem unstable, most of all where that element is among its competing phases.", "r²SCAN can give a metal moments that are too large, or that the real one lacks, and can choose the wrong order."], "caution": "Some of these results are doubtful; see the notes after them.", "structure": {"cell": {"a": 5.422, "c": 4.314}, "sites": [["V", "1a", 0, 0, 0], ["Cr", "1d", "1/3", "2/3", 0.5], ["Ir", "3j", 0.4975, 0.5025, 0], ["Ir", "3k", 0.8339, 0.1661, 0.5]], "relaxed_in": "r²SCAN", "starting_structure": "a calculated one from the Open Quantum Materials Database"}, "values": {"neel_temperature_K": 201, "mean_field_temperature_K": 289, "curie_weiss_temperature_K": 205, "model_keeps_the_order": true, "magnon_bandwidth_meV": 233, "fastest_magnon_speed_km_per_s": 25, "mean_spins_with_what_they_induce_μB": {"Cr": 1.06}, "chief_couplings": [{"pair": "Cr–Cr", "distance_Å": 4.31, "neighbours": 2, "spins": "opposed", "J_meV": -4.0}, {"pair": "Cr–Cr", "distance_Å": 5.42, "neighbours": 6, "spins": "parallel", "J_meV": 12.4}, {"pair": "Cr–Cr", "distance_Å": 6.93, "neighbours": 12, "spins": "opposed", "J_meV": 0.23}, {"pair": "Cr–Cr", "distance_Å": 8.63, "neighbours": 2, "spins": "parallel", "J_meV": 2.6}, {"pair": "Cr–Cr", "distance_Å": 9.39, "neighbours": 6, "spins": "parallel", "J_meV": -1.2}, {"pair": "Cr–Cr", "distance_Å": 10.84, "neighbours": 6, "spins": "parallel", "J_meV": -2.1}]}, "ground_state": {"method": "r²SCAN", "program": "dft", "energy_above_hull_meV_per_atom": 25, "magnetic_order": "antiferromagnetic"}, "notes_on_the_results": {"notes": ["In this calculation it is a metal.", "All of one atom's couplings add up to: Cr +74.8 meV. In such a sum each counts as positive where it favours this order. The model fades them out between 12 and 24 Å, and each sum is of the faded ones, though the chief couplings are given whole. In the model, parallel spins lie 11 meV per spin above this order, with the structure held.", "In the model this order is stable against every small turn, so no spiral, canting or other order lies lower.", "Moments this small change their size as they turn, which the model leaves out, so the temperatures may be wrong by a factor of two or more. Couplings that oppose this order cancel 31% of those that favour it. The Monte Carlo's figure is sensitive to errors in that share.", "The magnons are from linear spin-wave theory without anisotropy. The long waves' speed in the slowest direction couldn't be settled. The higher magnons would be broadened by the electrons' spin flips. The model holds these small moments at a fixed size, so its magnons may be far off.", "The response is on a k-mesh of 486 points, with a smearing of 0.1 eV.", "A metal's distant couplings converge slowly. In our test on 142 metals of up to 16 atoms, by the force theorem, a k-mesh 1.5 times as fine, with the couplings faded out by 36 Å, changed the mean-field temperature by a median 1%. It changed those stiffnesses and magnon speeds that we would give as values by a median 3%, and one in ten by over 14%, and it reversed the order's stability against small turns in 9 of the metals."]}, "run_times": {"this_property": ["r²SCAN single point (16 atoms, 100 k-points, spin-polarised, light settings): 28 s on 4 vCPUs (AMD EPYC).", "r²SCAN single point with exchange couplings (16 atoms, 486 k-points, spin-polarised): 30 min on 16 vCPUs (Intel Xeon).", "UppASD, classical Heisenberg Monte Carlo temperature scan with the model's ground state and spin waves (2 spins and 526 couplings per cell, supercells of some thousands of spins): 5.5 min on 2 vCPUs (AMD EPYC).", "Together these used 8.2 vCPU-hours."]}}